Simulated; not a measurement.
{"formula": "Ba2ZnTaO6", "space_group": "Fm-3m", "property": "plasma frequency and Fermi velocity", "method": {"name": "r²SCAN", "program": "The DFT code and BoltzTraP2 26.3.1", "known_error": "In our tests on 28 metals, its plasma frequencies missed the measured ones by 13% in the median and were mostly too high, most of all in the magnets Fe and FeSn, at 1.7 and 2.6 times the measured."}, "notes": ["BoltzTraP2 interpolated the bands from 897 irreducible k-points. The sums over the Fermi surface are at 300 K, without spin–orbit coupling. The plasma frequency is Drude's, unscreened. All electrons are taken to have one mean free path λ, which isn't calculated. Correlations that make electrons heavier are left out.", "These are the figures of the magnetic order that is given, and can change much with that order.", "The remaining notes are on the crystal's structure and ground state.", "r²SCAN can give a metal moments that are too large, or that the real one lacks, and can choose the wrong order."], "caution": "The crystal's structure or ground state is in some doubt; see the notes after the results.", "structure": {"cell": {"a": 8.163}, "sites": [["Ba", "8c", 0.25, 0.25, 0.25], ["Zn", "4a", 0, 0, 0], ["Ta", "4b", 0.5, 0.5, 0.5], ["O", "24e", 0.2567, 0, 0]], "relaxed_in": "r²SCAN", "starting_structure": "a calculated one from the Alexandria database"}, "values": {"plasma_frequency_eV": 2.36, "rms_fermi_velocity_1e5_m_per_s": 2.41, "resistivity_times_mean_free_path_1e-16_ohm_m2": 24.9, "spin_polarisation_of_current_percent": -99}, "ground_state": {"method": "r²SCAN", "program": "dft", "energy_above_hull_meV_per_atom": 82, "magnetic_order": "ferromagnetic"}, "notes_on_the_results": {"notes": ["The mean plasma frequency is 0.17 eV for the majority spin and 2.35 eV for the minority spin, which add in squares. In these sums the two spins have 0.01 and 0.49 states per eV and atom, with root-mean-square velocities of 1.18 and 2.43 × 10⁵ m/s. With one relaxation time, the current's spin polarisation is 99%, in favour of the minority spin.", "The remaining notes are on the crystal's structure and ground state.", "The crystal's carriers and moments are those of holes in its anions' p bands. A functional without exact exchange spreads such holes too far, and so can a hybrid on the same symmetric structure. A real crystal would probably trap them, on single anions or in bonds between two, and not be a magnetic metal.", "The moments vanish in a run with spin–orbit coupling, so the magnetic order that is given may exist only without it."]}, "run_times": {"this_property": ["r²SCAN single point with band energies (10 atoms, 9×9×9 k-mesh, bands at 29 k-points, spin-polarised): 23 s on 4 vCPUs (AMD EPYC).", "r²SCAN single point with band energies, 9 runs (10 atoms, 9×9×9 k-mesh, spin-polarised): from 12 s (bands at 72 k-points) to 19 s (bands at 320 k-points) on 16 vCPUs (AMD EPYC), summing to 2.2 min.", "BoltzTraP2, band interpolation and Boltzmann transport, 5 runs (10 atoms, 12 bands): from 5 s (29 irreducible k-points) to 18 s (897 irreducible k-points) on 4 vCPUs (AMD EPYC), summing to 40 s.", "Together these used 39 vCPU-minutes."]}}